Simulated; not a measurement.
{"guest": "Ir", "face": "NbSi₂(10-12)", "about": "Ir in place of Nb, from the face inwards. That bears on whether it gathers at the face of a growing film of NbSi2, or is buried in it. The face was cut from the crystal with a = 4.81, c = 6.61 Å, with Si outermost.", "method": "Plane-wave PAW DFT in VASP 6.6.1, with its usual datasets at 450 eV. rev-vdW-DF2 made the structures, from the proposals of the learned potential PET-MAD. RPBE, BEEF-vdW and r²SCAN+rVV10 are single points on those, with all lengths scaled to each one's own lattice. The face is an ideal one, in a small cell with no other defect, and energies are electronic unless they say otherwise. The slab is Nb24Si52, 10.2 Å thick with its lowest 24 atoms held, in a cell of 1.02 nm² by 23.9 Å. Its k-mesh is 2×2 shifted for structures and 4×3 shifted for energies, which are extrapolated from a Gaussian smearing of 0.2 eV, and have a dipole correction. The slab's runs have no spin, and each state was tested for a magnet from one start in rev-vdW-DF2. As the clean slab relaxed, an atom moved by 0.39 Å from the ideal cut. Against rev-vdW-DF2's, lengths are +0.5% in RPBE, +0.0% in BEEF-vdW, -0.4% in r²SCAN+rVV10. The guest is counted from solid Ir, and the atom that it replaces from solid Nb, which needn't be in equilibrium with this compound.", "search": "One Nb atom was replaced in each of 4 of its planes. At each site, PET-MAD relaxed 32 starts up to 1.5 Å off the site, and DFT the lowest one or two that stayed within 2.4 Å of it and left the other atoms on theirs. Any structure in which whole planes of the film had slid was set aside, even if lower, since these values are for the unfaulted film. The guest may be lower between the atoms, on top of the face, or where a neighbour has filled the site, none of which is sought here, and nor is any barrier.", "known_errors": ["Our check against measurements, mostly quoted ones, had only lone atoms in pure metals, with no halogen and only two on a lattice site. It added the interstitials' zero-point energies. For the deepest H's energy against the enthalpy of solution in the bulk, in 14 cases (H), rev-vdW-DF2 was off by a mean 0.11 eV (24% of their mean size), and by 21% in the changes between them, which met our mark. The first figure is 42% in RPBE, 52% in BEEF-vdW and 23% in r²SCAN+rVV10. For the face's state against the deepest, beside the enthalpy of segregation, in 15 cases (C, S, Si and H), rev-vdW-DF2 was off by a mean 0.29 eV (23% of their mean size), and by 56% in the changes between them, which missed our mark. The first figure is 25% in RPBE, 25% in BEEF-vdW and 30% in r²SCAN+rVV10. Those on a lattice site were off by 0.70 eV (50%) and 0.75 eV (79%), against measurements that we had marked beforehand as weak.", "In random samples, the differences between a case's states and tops moved by a mean 0.01 eV (1% of their mean size) and at most 0.10 eV, in 174 cases, with two more k-points each way in rev-vdW-DF2. Lone atoms' formation energies then moved by a mean 0.01 eV (1% of their mean size) and at most 0.14 eV, in 171 cases. The Bader charges' grid wasn't tested.", "Our DFT code, a second code with its own datasets, differed on the energies between states and tops by a mean 0.02 eV (1% of their mean size) and at most 0.14 eV, in 122 cases, and in r²SCAN+rVV10 by a mean 0.02 eV (1% of their mean size) and at most 0.15 eV, in 122 cases. It didn't repeat the formation energies.", "On lattice sites, a larger slab moved those differences in rev-vdW-DF2 by a mean 0.11 eV (13% of their mean size) and at most 0.53 eV, in 18 cases, and the formation energies by a mean 0.09 eV (5% of their mean size) and at most 0.59 eV, in 20 cases.", "Between the atoms, a larger slab moved those differences in rev-vdW-DF2 by a mean 0.08 eV (4% of their mean size) and at most 0.37 eV, in 9 cases, and the formation energies by a mean 0.05 eV (4% of their mean size) and at most 0.20 eV, in 9 cases.", "With three times the starts, on the same potential, 1 of 119 states and 1 of 15 tops were new or over 0.05 eV lower."], "sites": [{"site_under_the_outermost_atoms_Å": 0.7, "the_guest_lies": "in the site", "formation_energy_eV": {"rev-vdW-DF2": -0.19, "RPBE": -0.25, "BEEF-vdW": -0.26, "r²SCAN+rVV10": -0.25, "range": "0.07 eV, 29% of their mean size", "signs": "agree"}, "energy_over_that_at_4.1_Å_eV": {"rev-vdW-DF2": -1.22, "RPBE": -1.21, "BEEF-vdW": -1.25, "r²SCAN+rVV10": -1.33, "range": "0.12 eV, 10% of their mean size", "signs": "agree"}, "in_rev-vdW-DF2": {"move_off_the_site_Å": 0.29, "height_over_the_clean_face's_outermost_atoms_Å": -1.03, "nearest_neighbours_Å": {"Si": [2.42, 2.48, 2.51, 2.61, 2.64, 2.66, 2.76, 2.77], "Nb": [3.01]}, "bader_charge_e": -1.3, "largest_move_of_a_film_atom_Å": 0.43, "it_and_its_neighbours_Å": "Ir 0.00 0.00 -1.03; Si -1.27 -0.77 -2.94; Si 1.15 -2.02 -1.91; Si 0.64 2.28 -0.19; Si -0.14 2.14 -2.51; Si 2.29 -0.86 -0.05; Si -2.30 -0.89 -0.03; Si 2.47 1.11 -1.53; Si -2.47 1.16 -1.47; Nb 1.18 0.28 -3.78"}}, {"site_under_the_outermost_atoms_Å": 1.2, "the_guest_lies": "in the site", "formation_energy_eV": {"rev-vdW-DF2": 0.06, "RPBE": 0.02, "BEEF-vdW": 0.0, "r²SCAN+rVV10": 0.09, "range": "0.09 eV, of values near zero", "signs": "too near zero to tell"}, "energy_over_that_at_4.1_Å_eV": {"rev-vdW-DF2": -0.97, "RPBE": -0.95, "BEEF-vdW": -0.99, "r²SCAN+rVV10": -0.99, "range": "0.04 eV, 4% of their mean size", "signs": "agree"}, "in_rev-vdW-DF2": {"move_off_the_site_Å": 0.26, "height_over_the_clean_face's_outermost_atoms_Å": -1.44, "nearest_neighbours_Å": {"Si": [2.45, 2.48, 2.62, 2.62, 2.65, 2.68, 2.71, 2.83], "Nb": [3.01]}, "bader_charge_e": -1.25, "largest_move_of_a_film_atom_Å": 0.12, "it_and_its_neighbours_Å": "Ir 0.00 0.00 -1.44; Si 1.37 -0.91 -3.25; Si -1.16 -1.96 -2.41; Si -2.21 -0.94 -0.41; Si -2.35 1.01 -1.98; Si 0.06 2.20 -2.91; Si -1.07 2.00 0.00; Si 2.46 1.01 -1.93; Si 2.42 -1.03 -0.37; Nb -1.18 0.24 -4.20"}}, {"site_under_the_outermost_atoms_Å": 3.3, "the_guest_lies": "in the site", "formation_energy_eV": {"rev-vdW-DF2": 0.71, "RPBE": 0.63, "BEEF-vdW": 0.67, "r²SCAN+rVV10": 0.72, "range": "0.09 eV, 13% of their mean size", "signs": "agree"}, "energy_over_that_at_4.1_Å_eV": {"rev-vdW-DF2": -0.32, "RPBE": -0.33, "BEEF-vdW": -0.32, "r²SCAN+rVV10": -0.36, "range": "0.04 eV, 12% of their mean size", "signs": "agree"}, "in_rev-vdW-DF2": {"move_off_the_site_Å": 0.2, "height_over_the_clean_face's_outermost_atoms_Å": -3.46, "nearest_neighbours_Å": {"Si": [2.5, 2.56, 2.57, 2.59, 2.6, 2.67, 2.8, 2.83, 3.05]}, "bader_charge_e": -1.23, "largest_move_of_a_film_atom_Å": 0.29, "it_and_its_neighbours_Å": "Ir 0.00 0.00 -3.46; Si -1.18 -0.85 -5.51; Si 0.06 0.17 -0.91; Si 1.15 -2.03 -4.52; Si -0.02 2.08 -5.00; Si -0.01 2.33 -2.31; Si -2.37 1.04 -4.14; Si 2.49 1.05 -4.16; Si 2.34 -1.19 -2.41; Si -2.56 -1.25 -2.38"}}, {"site_under_the_outermost_atoms_Å": 4.1, "the_guest_lies": "in the site", "formation_energy_eV": {"rev-vdW-DF2": 1.03, "RPBE": 0.96, "BEEF-vdW": 0.99, "r²SCAN+rVV10": 1.08, "range": "0.12 eV, 12% of their mean size", "signs": "agree"}, "in_rev-vdW-DF2": {"move_off_the_site_Å": 0.09, "height_over_the_clean_face's_outermost_atoms_Å": -4.2, "nearest_neighbours_Å": {"Si": [2.59, 2.61, 2.61, 2.61, 2.7, 2.74, 2.78, 2.79, 3.02, 3.06]}, "bader_charge_e": -1.11, "largest_move_of_a_film_atom_Å": 0.15, "it_and_its_neighbours_Å": "Ir 0.00 0.00 -4.20; Si 1.19 1.92 -2.94; Si 0.11 -0.35 -6.78; Si -1.15 0.69 -1.96; Si -0.04 -2.51 -4.94; Si 0.06 2.11 -5.88; Si 2.41 1.02 -5.02; Si -2.34 -1.18 -3.28; Si -2.45 1.06 -5.02; Si 2.59 -1.21 -3.23; Si 0.04 -2.34 -2.23"}}], "run_times": ["rev-vdW-DF2 single points on a crystal at several volumes in VASP, 3 runs (1 to 9 atoms): 359 to 774 s each on 16 vCPUs (AMD EPYC).", "RPBE single points on a crystal at several volumes in VASP, 3 runs (1 to 9 atoms): 25 to 153 s each on 16 vCPUs (AMD EPYC, Intel Xeon).", "BEEF-vdW single points on a crystal at several volumes in VASP, 3 runs (1 to 9 atoms): 226 to 795 s each on 16 vCPUs (AMD EPYC, Intel Xeon).", "r²SCAN+rVV10 single points on a crystal at several volumes in VASP, 3 runs (1 to 9 atoms): 80 to 637 s each on 16 vCPUs (AMD EPYC).", "a search with the learned potential PET-MAD, 5 runs (76 atoms): 44 to 61 s each on 16 vCPUs (AMD EPYC, Intel Xeon).", "rev-vdW-DF2 relaxation of a slab in VASP, with the learned potential PET-MAD choosing the steps, 8 runs (76 atoms): 667 to 2,076 s each on 16 vCPUs (AMD EPYC, Intel Xeon).", "rev-vdW-DF2 single point on a slab in VASP, with Bader's charges by critic2, 5 runs (76 atoms): 550 to 777 s each on 16 vCPUs (AMD EPYC, Intel Xeon).", "RPBE, BEEF-vdW and r²SCAN+rVV10 single points on a slab in VASP, 5 runs (76 atoms): 2,869 to 5,394 s each on 16 vCPUs (AMD EPYC).", "rev-vdW-DF2 test for spin in VASP, 5 runs (76 atoms): 903 to 4,180 s each on 16 vCPUs (AMD EPYC)."]}